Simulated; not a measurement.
{"formula": "VFe2Ni9", "space_group": "P4/mmm", "property": "Bader charges", "method": {"name": "r²SCAN, with Bader's analysis of the density", "program": "our DFT code", "known_error": "In our tests on over 100 crystals, our DFT code's and VASP's mean charges of an element differed by 0.01 e in the median, and by about 0.3 e at most, in perchlorates, where our DFT code's match a calculation with all the electrons."}, "notes": ["Sites are numbered by element in the order of the structure's list, and are given only where an element's atoms differ by 0.05 e or more.", "A Bader charge is not an oxidation state: in a salt it's usually smaller, and in an alloy it also counts how the atoms share the space.", "Our own script averages the atoms' charges, and gives any maximum of the density on a bond between two like atoms of a non-metal or metalloid to those atoms.", "Electrons between the atoms, as in an electride, count as an atom's unless the density has a maximum there.", "The remaining notes are on the crystal's structure and ground state.", "r²SCAN puts the magnetic metals Cr, Fe and Co too low in energy beside many of their compounds, so one that has been made can seem unstable, most of all where that element is among its competing phases.", "r²SCAN can give a metal moments that are too large, or that the real one lacks, and can choose the wrong order."], "caution": "The crystal's structure or ground state is in some doubt; see the notes after the results.", "values": {"mean_charges_e": {"V": 1.16, "Fe": 0.54, "Ni": -0.25}, "charges_of_unlike_sites_e": {"Ni1": -0.39, "Ni2": -0.18, "Ni3": -0.17, "Ni4": -0.28}, "mean_basin_volumes_Å3": {"V": 9.0, "Fe": 10.1, "Ni": 11.2}}, "structure": {"cell": {"a": 3.514, "c": 10.557}, "sites": [["V", "1a", 0, 0, 0], ["Fe", "2g", 0, 0, 0.3351], ["Ni", "1c", 0.5, 0.5, 0], ["Ni", "2e", 0, 0.5, 0.5], ["Ni", "2h", 0.5, 0.5, 0.333], ["Ni", "4i", 0, 0.5, 0.1656]], "relaxed_in": "r²SCAN", "starting_structure": "a calculated one from the Alexandria database"}, "ground_state": {"method": "r²SCAN", "program": "our DFT code", "energy_above_hull_meV_per_atom": 19, "magnetic_order": "antiferromagnetic", "kind_of_order_is_decided_in_this_method": false}, "notes_on_the_results": {"notes": ["The remaining notes are on the crystal's structure and ground state.", "The magnetic order is undecided, since the lowest states are too close to rank with confidence."]}, "run_times": {"this_property": ["Our DFT code, r²SCAN single point with Bader charges (24 atoms, 392 k-points, spin-polarised): 89 s on 16 vCPUs (AMD EPYC)."]}}